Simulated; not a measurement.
{"formula": "Ca2Fe12P7", "space_group": "Pm", "property": "Bader charges", "method": {"name": "r²SCAN, with Bader's analysis of the density", "program": "our DFT code", "known_error": "In our tests on over 100 crystals, our DFT code's and VASP's mean charges of an element differed by 0.01 e in the median, and by about 0.3 e at most, in perchlorates, where our DFT code's match a calculation with all the electrons."}, "notes": ["Sites are numbered by element in the order of the structure's list, and are given only where an element's atoms differ by 0.05 e or more.", "A Bader charge is not an oxidation state: in a salt it's usually smaller, and in an alloy it also counts how the atoms share the space.", "Our own script averages the atoms' charges, and gives any maximum of the density on a bond between two like atoms of a non-metal or metalloid to those atoms.", "Electrons between the atoms, as in an electride, count as an atom's unless the density has a maximum there.", "The remaining notes are on the crystal's structure and ground state.", "r²SCAN puts the magnetic metals Cr, Fe and Co too low in energy beside many of their compounds, so one that has been made can seem unstable, most of all where that element is among its competing phases.", "A non-collinear magnetic order, of which none was calculated, may be lower.", "r²SCAN can give a metal moments that are too large, or that the real one lacks, and can choose the wrong order."], "structure": {"cell": {"a": 9.328, "b": 3.542, "c": 9.476, "beta": 119.37}, "sites": [["Ca", "1a", 0, 0, 0], ["Ca", "1b", 0.3329, 0.5, 0.664], ["Fe", "1a", 0.0916, 0, 0.7097], ["Fe", "1a", 0.2884, 0, 0.3759], ["Fe", "1a", 0.4044, 0, 0.1714], ["Fe", "1a", 0.6157, 0, 0.8993], ["Fe", "1a", 0.7855, 0, 0.6055], ["Fe", "1a", 0.8256, 0, 0.2194], ["Fe", "1b", 0.0546, 0.5, 0.2851], ["Fe", "1b", 0.2311, 0.5, 0.9398], ["Fe", "1b", 0.5313, 0.5, 0.427], ["Fe", "1b", 0.5738, 0.5, 0.1256], ["Fe", "1b", 0.7078, 0.5, 0.765], ["Fe", "1b", 0.8943, 0.5, 0.4745], ["P", "1a", 0.079, 0, 0.456], ["P", "1a", 0.3781, 0, 0.9222], ["P", "1a", 0.5418, 0, 0.6165], ["P", "1a", 0.6711, 0, 0.339], ["P", "1b", 0.2603, 0.5, 0.2], ["P", "1b", 0.7852, 0.5, 0.0443], ["P", "1b", 0.9517, 0.5, 0.7517]], "relaxed_in": "r²SCAN", "starting_structure": "a guess, made by putting other elements into another crystal's structure, and relaxing or resizing it with learned potentials"}, "values": {"mean_charges_e": {"Ca": 1.33, "Fe": 0.43, "P": -1.12}, "charges_of_unlike_sites_e": {"Fe1": 0.41, "Fe2": 0.4, "Fe3": 0.27, "Fe4": 0.36, "Fe5": 0.35, "Fe6": 0.37, "Fe7": 0.35, "Fe8": 0.32, "Fe9": 0.65, "Fe10": 0.67, "Fe11": 0.35, "Fe12": 0.67, "P1": -1.18, "P2": -1.09, "P3": -1.15, "P4": -0.94, "P5": -1.12, "P6": -1.16, "P7": -1.17}, "mean_basin_volumes_Å3": {"Ca": 11.6, "Fe": 11.0, "P": 16.8}}, "ground_state": {"method": "r²SCAN", "program": "our DFT code", "energy_above_hull_meV_per_atom": 26, "magnetic_order": "ferrimagnetic"}, "notes_on_the_results": {"notes": ["The remaining notes are on the crystal's structure and ground state.", "The crystal's relaxation began in space group P-6 with 21 atoms in the primitive cell, and didn't keep that symmetry."]}, "run_times": {"this_property": ["Our DFT code, r²SCAN single point with Bader charges (21 atoms, 320 k-points, spin-polarised): 4.7 min on 16 vCPUs (AMD EPYC)."]}}